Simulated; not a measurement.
{"fragment": "SiH2CH3", "formula": "SiCH5", "covered_by": "F*, 16 in the cell, or 10.1 a nm²", "face": "MnP-type RhSi(011)", "about": "Part of a network of reactions for the thermal atomic layer deposition of RhSi on itself. The slab was cut from the crystal at rev-vdW-DF2's lattice (a = 5.570, b = 3.107, c = 6.393 Å), and is 7.0 Å thick, with its lowest 50% of atoms held and Si outermost. In rev-vdW-DF2 it had the lowest surface energy of 38 endings of 9 low-index faces that aren't polar, each in its smallest cell, at chemical potentials midway between those of the film's equilibria with its two neighbouring solids. In rev-vdW-DF2's tests of this slab with Cl, CO and an adatom, a finer k-mesh than the energies' moved an energy of adsorption by up to 0.02 eV (1.2%), and more held layers by 0.05 eV (3.8%), where the percentages are of those energies' mean size. The film is taken to be this form of the crystal, though it may grow in another, or be amorphous.", "method": "Plane-wave PAW DFT in our DFT code. rev-vdW-DF2 made the structures and vibrations, from starts that learned potentials proposed, and r²SCAN+rVV10, optB88-vdW and RPBE are single points on those structures. optB88-vdW is close kin to rev-vdW-DF2, so their agreement shows little. RPBE has no dispersion, so it binds large fragments too weakly, to the slab and to each other. A star marks what is adsorbed. Energies are electronic, with no zero-point energy unless they say so. PET-MAD ran with D3 dispersion. The slab is Rh48Si48, with its lowest 48 atoms held, in a cell of 1.58 nm² by 22.5 Å, with a dipole correction. Its k-mesh is 2×2 shifted for structures and 2×2 shifted for energies, which are extrapolated from a Gaussian smearing of 0.2 eV. Each energy had a search for lower electronic states. rev-vdW-DF2's also tested for a magnet, and the other methods have spin only where it found one. In a bond or a structure the slab's atoms are marked (s) and the layer's (l), and z is from the slab's highest atom under the layer alone. Atoms count as bonded within 1.22 times the sum of their covalent radii plus 0.1 Å, and hollows of different stacking aren't told apart. Wavenumbers are with the slab held still, so by the reduced mass the stretch of a bond to one of its atoms is too low, by up to about half where that atom is much the lighter. The layer is held still too, so the stretch of a heavy atom's bond to one of its light atoms can be several times too low. The layer's copies are spectators, and whatever the equation names is added to them. Every structure has that same count, which stay whole on the slab but are arranged anew, and its energy is taken against the layer alone, as its own search arranged it, which needn't be the lowest way. What is added can squeeze the spectators into the rest of a small cell, which can cost more than on a wide face at this coverage. Only a metal atom that is added, bare or in a complex, may bond to spectators, and not if one of its ligands is their like. Any other bond to one counts as another species, and so as another step. Whether such a layer would form, or last at a process's temperature, isn't tested here.", "the_layer_alone_in_rev-vdW-DF2": {"copies_by_their_bonds": {"F to 1 Si": 13, "F to 1 Rh and 1 Si": 3}, "it_rebuilds_the_face": "It moves atoms of the slab by up to about 1.8 Å."}, "known_errors": ["Against 9 binding energies of H, O and small molecules on Ru, Rh and Ir, derived from measurements, the mean absolute error was 0.33 eV (29% of the mean size) in rev-vdW-DF2, 0.49 (43%) in r²SCAN+rVV10, 0.33 (29%) in optB88-vdW and 0.29 (25%) in RPBE. In rev-vdW-DF2, all of them were too strong. RPBE's error is mostly that of NH₃ and two alkanes, which it binds too weakly or not at all. In rev-vdW-DF2, 7 differences between them of over 0.2 eV (0.61 on average) were 25% off, and 100% had the right sign. So rev-vdW-DF2 missed our pass mark (0.2 eV and 25%, with differences under 50% off and 85% right in sign). Trends between faces are barely tested. No measured case had a halogen, a precursor or a large ligand, or was on Mo or a compound.", "That check is of clean faces. Among spectators only two values were checked, water's binding among O on Ru and CO's barrier to burning among O on Rh (with 0.44 of a layer, against the measured 0.5), and the mean absolute error was 0.18 eV (20% of the mean size) in rev-vdW-DF2, 0.33 (37%) in r²SCAN+rVV10, 0.18 (21%) in optB88-vdW and 0.27 (30%) in RPBE. These are too few for a pass.", "A lower arrangement may exist. A fragment that is no step's reactant has seldom had such a start.", "Of 161 random states and tops on covered faces, a search twice as long from another seed found one lower by over 0.1 eV for 29 (18%), by 1.12 eV at most, and only a higher one for 25. It found one for 1 of the 2 that had none.", "In 14 random cases with no spin in the narrower cells, VASP's r²SCAN+rVV10 gave the saddles' heights over their two ends within 0.008 eV of this program's on average (1.0% of their mean size), and 0.04 eV at worst."], "search": "The learned potential PET-MAD relaxed 120 starts, and then 64 changes to the lowest. Some were set aside, as it bonded to a spectator (13 starts); it broke up (10 starts); a spectator rose out of contact with the slab (10 starts); one of the slab's atoms left its site (9 starts). Another learned potential relaxed the lowest again. DFT relaxed 2 of the proposed structures.", "reaction": "CH4(g) + SiH4(g) → SiH2CH3* + 1.5 H2(g)", "its_energy_eV": {"covered": {"rev-vdW-DF2": -1.14, "r²SCAN+rVV10": -1.29, "optB88-vdW": -1.06, "RPBE": -0.06, "range": "1.23 eV, 139% of their mean size (0.23 eV without RPBE)", "signs": "agree"}, "clean": {"rev-vdW-DF2": -1.03, "r²SCAN+rVV10": -1.14, "optB88-vdW": -0.93, "RPBE": -0.24}}, "rise_from_the_clean_face_eV": {"rev-vdW-DF2": -0.11, "r²SCAN+rVV10": -0.16, "optB88-vdW": -0.13, "RPBE": 0.18, "range": "0.34 eV, 234% of their mean size (0.05 eV without RPBE)", "signs": "differ, but only by RPBE's"}, "in_rev-vdW-DF2": {"bonded": "Si to 2 Rh and 1 Si; H to 1 Rh", "bonded_on_the_clean_face": "Si to 2 Rh; H to 1 Rh", "bonds_to_the_slab_Å": {"Si5–Rh(s)": [2.42, 2.52], "Si5–Si(s)": [2.9], "H7–Rh(s)": [1.7]}, "own_bonds_Å": {"C1–H2": 1.1, "C1–H3": 1.1, "C1–H4": 1.1, "C1–Si5": 1.86, "Si5–H6": 1.5, "Si5–H7": 1.69}, "bader_charge_e": 0.48, "bader_charges_e": {"C1": -0.74, "H2": 0.06, "H3": 0.06, "H4": 0.05, "Si5": 2.06, "H6": -0.62, "H7": -0.39}, "work_function_eV": {"the_layer_alone": 6.85, "with_it": 6.46}, "wavenumbers_cm-1": "87 146 174 194 249 258 419 649 710 751 773 875 1196 1235 1387 1390 1582 2125 2951 3026 3068", "to_the_nearest_spectators_Å": ["H2–F(l) 2.41", "H7–F(l) 2.53", "H3–F(l) 2.59"], "structure_Å": "C1 0.00 0.00 1.58; H2 0.75 0.75 1.31; H3 -0.88 0.51 2.00; H4 0.42 -0.67 2.35; Si5 -0.54 -1.05 0.14; H6 -1.45 -2.13 0.62; H7 0.74 -2.14 -0.03; Rh(s) -1.13 -0.03 -1.98; Rh(s) 0.91 -1.96 -1.70; Si(s) -3.23 -1.08 -0.95; F(l) 1.04 3.14 1.34; F(l) 1.93 -4.28 0.59; F(l) -1.96 2.35 0.54"}, "doubts": ["Some of these results are doubtful; see the notes after them."], "notes_on_the_results": {"doubts": ["SiH2CH3*, with the layer, moves an atom of the slab by about 1.71 Å, so it doesn't simply lie on the face as that was cut.", "In rev-vdW-DF2 1 of 2 starts of SiH2CH3* didn't stay as they were. The lowest of those moved an atom of the surface by 2.6 Å, 0.61 eV below the given state, which may be short-lived."]}, "run_times": ["a search for a fragment's layers with the learned potential PET-MAD (128 atoms): 7,575 s on 16 vCPUs (AMD EPYC).", "anneals by molecular dynamics, and relaxations with a learned potential, and not DFT (112 atoms): 118 s on one shared H100.", "relaxations with a learned potential, and not DFT, 2 runs (112 to 119 atoms): 3 s each on one shared H100.", "rev-vdW-DF2 relaxation of a slab in our DFT code, 7 runs (112 to 119 atoms): 119 to 683 s each on 16 vCPUs (AMD EPYC, Intel Xeon).", "rev-vdW-DF2 single point on a slab in our DFT code, with a search for lower electronic states, 5 runs (112 to 119 atoms): 31 to 670 s each on 16 vCPUs (AMD EPYC, Intel Xeon).", "a search for a fragment's poses with the learned potential PET-MAD (103 atoms): 192 s on 16 vCPUs (AMD EPYC).", "a search for a fragment's poses among spectators with the learned potential PET-MAD (119 atoms): 1,014 s on 16 vCPUs (Intel Xeon).", "r²SCAN+rVV10 single point on a slab in our DFT code, with a search for lower electronic states, 3 runs (112 to 119 atoms): 248 to 473 s each on 16 vCPUs (AMD EPYC, Intel Xeon).", "optB88-vdW single point on a slab in our DFT code, with a search for lower electronic states, 3 runs (112 to 119 atoms): 41 to 95 s each on 16 vCPUs (AMD EPYC, Intel Xeon).", "RPBE single point on a slab in our DFT code, with a search for lower electronic states, 3 runs (112 to 119 atoms): 33 to 63 s each on 16 vCPUs (AMD EPYC, Intel Xeon).", "rev-vdW-DF2 force constants of an adsorbate by finite differences in our DFT code, 2 runs (119 atoms): 826 to 1,239 s each on 16 vCPUs (Intel Xeon)."]}